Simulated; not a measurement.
{"material": "amorphous Hf₈₄Al₁₆ oxide", "nominal_atomic_percent": {"Al": 5.48, "Hf": 28.77, "O": 65.75}, "how_its_cells_were_made": "The learned potential PET-MAD-S 1.6 cooled 6 melts of about 101 atoms (starting temperature 4200 to 4500 K) at 93 to 99 K/ps, with its pressure corrected to DFT's, to 45% of their starting temperature, and then to 300 K in a few ps. VASP, in r²SCAN+rVV10 without spin, then relaxed each glass's atoms and volume at 0 K. Springs kept the hot anions from pairing. So fast a quench leaves more disorder than a real glass has, and the composition may really crystallise or unmix.", "cell": "Number 6 of 6. One cell's values scatter about the glass's.", "atoms_in_the_cell": {"Al": 6, "Hf": 29, "O": 67}, "structure": {"method": "A learned potential's quench, last relaxed in r²SCAN+rVV10 by our DFT code.", "cubic_cell_side_angstrom": 10.605, "positions_angstrom": {"Al": [[0.68, 1.92, 1.25], [2.11, 2.46, 9.16], [2.37, 9.96, 8.04], [4.78, 5.55, 0.23], [3.97, 7.69, 6.73], [1.28, 4.16, 6.41]], "Hf": [[6.07, 10.55, 5.79], [2.48, 9.68, 1.74], [2.55, 7.26, 10.13], [8.11, 8.75, 7.59], [9.32, 5.61, 5.54], [5.78, 10.23, 2.32], [2.44, 4.47, 1.61], [7.54, 7.36, 0.19], [10.44, 7.35, 1.98], [0.19, 1.0, 6.66], [6.74, 7.57, 4.87], [9.69, 4.81, 0.15], [10.39, 9.57, 10.12], [3.68, 4.83, 8.12], [8.19, 1.72, 1.05], [3.15, 0.89, 4.95], [1.0, 8.82, 4.82], [4.4, 4.33, 4.9], [5.17, 9.15, 9.52], [7.31, 5.03, 2.65], [5.4, 1.95, 8.12], [8.7, 10.26, 3.84], [7.57, 2.86, 5.21], [3.51, 7.08, 3.4], [6.81, 5.59, 7.99], [8.36, 1.27, 8.46], [10.6, 2.94, 3.98], [0.42, 6.92, 7.99], [4.46, 2.04, 0.51]], "O": [[1.09, 8.3, 0.71], [0.9, 0.2, 0.83], [3.11, 5.05, 3.45], [5.17, 3.66, 6.89], [5.52, 4.85, 9.3], [7.87, 4.45, 6.53], [1.82, 3.72, 8.05], [6.89, 8.96, 3.49], [8.83, 4.03, 3.97], [9.19, 8.5, 0.74], [3.32, 9.2, 10.53], [3.82, 9.01, 7.93], [9.41, 2.01, 5.36], [4.78, 0.61, 9.63], [8.15, 6.4, 4.0], [0.45, 4.71, 4.86], [3.01, 5.16, 10.11], [10.5, 7.51, 6.02], [6.3, 9.02, 0.61], [10.16, 2.86, 0.18], [6.16, 1.55, 1.45], [0.43, 6.09, 9.84], [7.84, 6.95, 6.59], [1.65, 0.9, 8.49], [6.23, 6.12, 1.24], [1.6, 7.82, 3.1], [7.91, 10.6, 2.04], [2.9, 4.84, 6.15], [1.37, 2.37, 5.6], [7.9, 9.43, 5.66], [2.89, 7.8, 5.3], [4.79, 0.01, 4.23], [5.44, 8.6, 6.03], [6.73, 10.18, 8.11], [6.79, 7.69, 8.88], [9.54, 10.29, 7.76], [7.13, 1.02, 4.34], [9.77, 1.65, 2.5], [0.53, 5.34, 1.68], [1.26, 8.8, 8.8], [5.29, 6.35, 4.2], [1.88, 10.2, 6.33], [4.42, 0.85, 6.68], [9.87, 8.59, 3.45], [3.83, 2.59, 4.35], [8.18, 5.61, 9.56], [3.82, 0.6, 1.7], [8.98, 0.46, 10.22], [9.86, 2.3, 7.89], [8.78, 6.18, 1.47], [10.5, 5.17, 7.19], [4.48, 3.97, 1.21], [3.89, 2.84, 9.1], [6.28, 3.88, 4.0], [2.2, 2.56, 0.32], [8.03, 3.75, 1.34], [4.56, 7.17, 9.92], [10.36, 10.42, 5.06], [6.97, 2.26, 9.5], [2.03, 10.39, 3.66], [1.45, 2.87, 2.6], [5.0, 6.27, 7.11], [7.04, 1.66, 6.82], [9.46, 8.0, 8.85], [2.5, 6.69, 8.01], [3.19, 6.48, 1.42], [4.21, 8.74, 2.52]]}}, "density": {"method": "The volume that VASP's r²SCAN+rVV10 gave after the learned potential's quench.", "known_error": "It was 4% from the measured density (root mean square) in 45 oxide glasses and dense films.", "g_per_cm3": 8.92}, "thermal_conductivity": {"method": "Calculated by the harmonic theory of Allen and Feldman, in r²SCAN+rVV10 without spin, by our plane-wave PAW DFT code. That relaxed the cell's atoms again at its volume, to 0.003 eV/Å, and found its force constants by perturbation theory, at 500 eV and Γ. They were interpolated to 4×4×4 wavevectors, with the long-ranged forces of the Born charges. A mode's diffusivity sums its couplings to the others by the heat flux, and we gave that sum's delta function a Gaussian's standard deviation of 1.2 meV, which is four spacings of the lower half of the modes. The modes have Bose–Einstein statistics, and the structure is frozen at every temperature. Anharmonicity, the long free paths of sound waves, any electrons' heat and a film's interfaces are left out.", "known_error": "It usually reads low, and it failed its check on films. For about 55 bulk oxide glasses at room temperature, it gave a median 0.8 of the measured value, and 0.65 to 1.1 for eight in ten. About a quarter of those were measured as diffusivities, which we multiplied by our own heat capacities. For 19 oxide and nitride films the median was 0.8 too, but that range was 0.5 to 1.6, and it predicted the changes between one laboratory's films no better than assuming none. In–Zn and In–Ga–Zn oxides read 0.45 to 0.75, and no oxide of Hf or Zr could be checked. Other temperatures are nearly unchecked, and the cold values can be much lower still, as Si₃N₄'s was at 100 K.", "at_300_k_w_per_m_k": 0.883, "along_x_y_and_z_at_300_k_w_per_m_k": [0.887, 0.887, 0.875], "by_temperature_w_per_m_k": {"100 K": 0.404, "150 K": 0.574, "200 K": 0.71, "250 K": 0.81, "300 K": 0.883, "400 K": 0.975, "500 K": 1.03, "600 K": 1.06}}, "dielectric_response": {"method": "Perturbation theory in r²SCAN+rVV10 by our DFT code, on a shifted 2×2×2 mesh, with the ions' part from the harmonic modes at Γ. One soft mode can dominate that part in a cell.", "known_error": "These weren't themselves checked against measurements. In 356 oxide cells both constants were a median 2% above those of a method in VASP, whose static constant erred by about 25% against measured oxides. That one was 1.6 to 1.8 times too high for five of nine films with much La or Zr, and only 0.4 to 0.6 of the four highest measured constants, those of Nb₂O₅, SrTa₂O₆, LaLuO₃ and a bismuth borate.", "electronic_dielectric_constant": 4.26, "static_dielectric_constant": 20.6, "mean_born_charges_e": {"Al": 3.09, "Hf": 4.96, "O": -2.42}}, "run_times": ["r²SCAN+rVV10 relaxation, perturbation theory with a field and Allen–Feldman sums in our DFT code (102 atoms): 808 s on 16 vCPUs (AMD EPYC)."]}